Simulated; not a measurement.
{"formula": "Eu5Pd2", "space_group": "C2/c", "property": "electric field gradients and quadrupole couplings", "method": {"name": "r²SCAN", "program": "our DFT code", "known_error": "In our tests on 74 crystals, none a known magnet or with a U, 83 quadrupole couplings lay typically 10% from the measured ones, but small ones can be far off, and in four salts with nearly degenerate d orbitals Fe's Mössbauer splittings were mostly 1.6 to 3 times too large."}, "notes": ["The gradients are for atoms at rest. Vzz is the tensor's principal value of largest size. A coupling is the size of eQVzz/h, for the isotope's tabulated quadrupole moment Q (Stone, IAEA, INDC(NDS)-0833, 2021). A site's number counts its element's sites in the structure's order.", "Spin–orbit coupling is left out, which can move the gradients at and beside Eu. In our tests it moved some heavy elements' by next to nothing, and Bi's in Bi₂Se₃ by over half.", "The gradient at Pd is what is left of large parts that cancel. In our repeats of gradients over 0.3 × 10²¹ V/m² that passed our other checks, our DFT code's and VASP's sizes differed by over a quarter at 3 of 36 sites of Pd and 12 of 55 of Pt.", "We haven't compared a gradient at Eu with measurement, so the known error doesn't cover it.", "The gradients are those of the magnetic state, whose order, uneven filling of the orbitals or slight distortion can give a site a gradient or an asymmetry that the structure's symmetry forbids. Where it makes a site's atoms differ, the largest is given. An NQR line leaves out the hyperfine field of that order, which would split it.", "The remaining notes are on the crystal's structure and ground state.", "r²SCAN puts Eu's filled 4f levels too high, which narrows the gap of a compound of divalent Eu or closes it, and its volume can be 5% too small.", "r²SCAN can choose the wrong magnetic order in a metal."], "caution": "Some of these results are doubtful; see the notes after them.", "structure": {"cell": {"a": 16.923, "b": 6.78, "c": 7.799, "beta": 97.28}, "sites": [["Eu", "4e", 0, 0.0809, 0.25], ["Eu", "8f", 0.0919, 0.3907, 0.9206], ["Eu", "8f", 0.2184, 0.0775, 0.3179], ["Pd", "8f", 0.1086, 0.2021, 0.5793]], "relaxed_in": "r²SCAN", "starting_structure": "a calculated one from the Materials Project"}, "values": {"sites": {"Eu1": {"Vzz_1e21_V_per_m2": -7.43, "asymmetry": 0.21, "Vzz_axis": "at 29° to its shortest bond (to Pd)", "isotope": "151Eu", "quadrupole_coupling_size_MHz": 162, "highest_NQR_line_MHz": 48.2}, "Eu2": {"Vzz_1e21_V_per_m2": -7.86, "asymmetry": 0.65, "Vzz_axis": "at 15° to its shortest bond (to Pd)", "isotope": "151Eu", "quadrupole_coupling_size_MHz": 172, "highest_NQR_line_MHz": 48.1}, "Eu3": {"Vzz_1e21_V_per_m2": 7.65, "asymmetry": 0.62, "Vzz_axis": "at 77° to its shortest bond (to Pd)", "isotope": "151Eu", "quadrupole_coupling_size_MHz": 167, "highest_NQR_line_MHz": 47.1}, "Pd": {"Vzz_1e21_V_per_m2": 3.88, "asymmetry": 0.57, "isotope": "105Pd", "quadrupole_coupling_size_MHz": 61.9, "highest_NQR_line_MHz": 17.6}}}, "ground_state": {"method": "r²SCAN", "program": "our DFT code", "energy_above_hull_meV_per_atom": 0, "magnetic_order": "ferromagnetic"}, "notes_on_the_results": {"notes": ["At Pd, a coarser mesh of k-points may change the gradient by up to a quarter, or by 0.04 × 10²¹ V/m² where it is small."]}, "run_times": {"this_property": ["Our DFT code, r²SCAN single point with electric field gradients, 2 runs (14 atoms, spin-polarised): 2.5 min (216 k-points) and 4.3 min (480 k-points) on 16 vCPUs (AMD EPYC)."]}}